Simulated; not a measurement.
{"formula": "Np2Be4AlSi3", "space_group": "P-4m2", "property": "Mössbauer parameters", "of": {"nucleus": "237Np"}, "method": {"name": "r²SCAN", "program": "dft", "known_error": "In our tests its isomer shifts missed 6 measured ones by 6 mm/s on average, of a range of 92."}, "notes": ["The parameters are for atoms at rest. They are calculated with harder PAW data than usual. Velocities are for the γ ray of 59.54 keV. The coupling is eQVzz, for the ground level's tabulated quadrupole moment Q of +3886 mb (Stone, IAEA, INDC(NDS)-0833, 2021).", "The isomer shift is against NpAl₂, from the density at the nucleus by a straight line that is fitted to the measured shifts of 6 sites. So few sites, of which only one is in a metal, make the known error itself unsure. The one of Np(VI) was missed by 16 mm/s when it was left out of the fit. We haven't compared this nucleus's calculated couplings with measured ones.", "Spin–orbit coupling is left out, which can move the gradients at and beside Np. In our tests it moved some heavy elements' by next to nothing, and Bi's in Bi₂Se₃ by over half.", "The gradients are those of the magnetic state, whose order, uneven filling of the orbitals or slight distortion can give a site a gradient or an asymmetry that the structure's symmetry forbids.", "The remaining notes are on the crystal's structure and ground state.", "A partly filled 5f shell has several states in r²SCAN, and a calculation can end in one that is up to 0.1 eV per atom above the lowest, with another gap and another ranking of the magnetic orders. In our tests, r²SCAN's volumes for metals with moments on uranium, plutonium or americium ran from 6% too small to 15% too large.", "The ground state's moments on neptunium are the spins alone, without the orbital moments that spin–orbit coupling brings. The real moments on neptunium, and their order, may be quite different, and in many such metals they vanish.", "DFT can miss strong correlation in the 5f bands of neptunium, so the real states at the Fermi level may be quite different.", "r²SCAN can give a metal moments that are too large, or that the real one lacks, and can choose the wrong order."], "values": {"sites": {"Np": {"isomer_shift_mm_per_s": 13, "quadrupole_coupling_mm_per_s": null}}}, "structure": {"cell": {"a": 3.915, "c": 9.585}, "sites": [["Np", "2g", 0, 0.5, 0.2448], ["Be", "1a", 0, 0, 0], ["Be", "1b", 0.5, 0.5, 0], ["Be", "2g", 0, 0.5, 0.638], ["Al", "1c", 0.5, 0.5, 0.5], ["Si", "1d", 0, 0, 0.5], ["Si", "2g", 0, 0.5, 0.8711]], "relaxed_in": "r²SCAN", "starting_structure": "a calculated one from the Alexandria database"}, "ground_state": {"method": "r²SCAN", "program": "dft", "energy_above_hull_meV_per_atom": 4, "magnetic_order": "ferromagnetic"}, "notes_on_the_results": {"notes": ["At Np the calculation gives a quadrupole coupling eQVzz of +31.05 mm/s, from Vzz = +15.9 along c and η = 0.21, with Vzz in 10²¹ V/m².", "No quadrupole coupling is given as a value, since the f shell may be partly filled, and this calculation can't be relied on for which of its orbitals are filled.", "No hyperfine field is given, since at Np it usually comes mostly from the 5f electrons' orbital moment, which needs spin–orbit coupling."]}, "run_times": {"this_property": ["r²SCAN single point with electric field gradients, 2 runs (10 atoms, spin-polarised, 800 eV cutoff): 2.6 min (1,280 k-points) and 7.0 min (2,700 k-points) on 16 vCPUs (Intel Xeon)."]}}